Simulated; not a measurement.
{"material": "amorphous SiO₂/largely crystalline HfO₂ with an oxide layer of 75% Ho and 25% Ge", "family": "dipole layers between amorphous silica and largely crystalline hafnia", "design": {"dopant": "Ho", "codopant": "Ge", "share": 25}, "added_cations_1e14_per_cm2": {"Ge": 1.81, "Ho": 5.44}, "method": "Learned potentials made this structure. NEP89 quenched the two films, and PET-MAD relaxed them, and then, with every mass set to 25 u, melted the middle of the stack at 5000 K, held it at 3200 K for 4.5 ps, cooled it to 1400 K in 9 ps and then to 100 K, and relaxed it. r²SCAN in our DFT code at 500 eV (PAW, Γ point, dipole correction) then relaxed it for up to 12 steps, towards 0.12 eV/Å. Atoms tagged 0 stayed where the potentials put them, and those tagged 2 moved as one body. The undoped stacks' and crystalline oxides' values were calculated beforehand in our DFT code, with the same PAW files. A threshold shift is the vacuum step of a blank, which is the same stack with a layer of HfO₂, less this stack's. The learned potential is poor for open 4f shells, so it melted Y in place of Ho, and only the DFT relaxation tells the two apart. There Ho is trivalent, with its 4f electrons held in the core, so their levels are left out of the gap.", "check_against_measurements": "This method missed its check: for six elements, differences between mean shifts were 0.32 V off, where 0.25 was allowed and predicting no change gives 0.44. That supports a large change's direction, and not its size. The other quantities are unchecked. No measured shift was compared for Ge. No measured shift was compared for Ho.", "limits": "There is no silicon channel, gate metal or fixed charge, and the layer was put at the interface by hand. The potentials have no explicit long-range electrostatics. PET-MAD's energies favour large dipoles more than r²SCAN's do, so it probably exaggerates differences between layers. The slab's free faces can set its gap. The melt's height is fixed by an assumed volume for each oxide, which the added thickness mostly repeats.", "note": "This is one small glass. Its step scatters from glass to glass by 0.6 to 1.2 V, depending on the layer, so only the mean of many is a prediction. A state's shares are as our DFT code divides it among the atoms, and another division would give other shares.", "caution": "Some of these results are doubtful; see the notes after them.", "zero_of_the_shifts": "The blank only adds HfO₂ to HfO₂, which should shift nothing, yet its vacuum step lies 0.26 ± 0.05 V from that of the stack with no layer, for an unknown cause. So the zero of these shifts is unsure by about that much, and those from the blank were mostly more negative than the measured ones.", "threshold_shift_of_all_cells_V": {"mean": -0.332, "standard_error": 0.077, "cells": 127, "mean_from_the_stack_with_no_layer": -0.067}, "r2SCAN": {"vacuum_step_hafnia_less_silica_eV": -1.999, "slab_gap_eV": 3.634, "highest_filled_state_shares": {"Si": 0.04, "O": 0.95, "Hf": 0.0, "Ho": 0.01, "Ge": 0.0}, "lowest_empty_state_shares": {"Si": 0.0, "O": 0.4, "Hf": 0.6, "Ho": 0.0, "Ge": 0.0}, "threshold_shift_V": 0.758, "largest_force_left_eV_per_angstrom": 0.083, "dopants": {"Ge": {"effective_coordination_number": 4.37, "oxygen_bond_angstrom": 1.795, "share_of_its_oxygens_on_Si": 0.38, "share_of_its_oxygens_on_Hf": 0.38}, "Ho": {"effective_coordination_number": 5.5, "oxygen_bond_angstrom": 2.28, "share_of_its_oxygens_on_Si": 0.61, "share_of_its_oxygens_on_Hf": 0.55}}, "Si_O_Si_bridges": 39, "oxygens_on_one_Si": 18, "O_O_bonds": 0}, "structure_from_the_learned_potentials": {"cell_angstrom": [10.5, 10.5, 29.0], "elements": "Si Si O O O O Si Si O Si Si Si O O Si O O O O O Si Si Si O Si Si O O Si Si O Si O O O O O Si Si O O O O O O O O O O O Si O Si O O O Si O O O Si O O O O O O O O Si Si O O O O O Hf Hf Hf O O O Hf O O O O O Hf O Hf O Hf O O O O Hf O O Hf O Hf Hf Hf O O Hf Hf O Hf O O O O O Hf O O O O O Hf Hf Hf O Hf O Hf O O O O O O Hf O O O O O Hf O Hf O O O Ho O O O Ge Ho O O Ho Ho Ho O Ho O Ge O O O", "tags": "111011101000100000101010100111110001000011100110010010100101111001100101112111111212122221212121122212221112112222121112212121122211112222221121111111111111111111111", "positions_angstrom": [[0.222, 0.254, 11.044], [8.202, 1.05, 9.124], [2.038, 5.765, 9.481], [2.651, 1.291, 7.114], [0.831, 3.725, 18.087], [0.874, 5.912, 13.51], [4.453, 10.4, 13.58], [8.625, 1.405, 6.004], [2.906, 9.898, 13.65], [2.862, 2.906, 7.044], [1.826, 6.92, 8.397], [10.411, 3.842, 5.955], [5.419, 9.419, 12.586], [6.499, 3.457, 7.278], [7.624, 4.631, 7.322], [4.256, 3.054, 6.123], [7.015, 5.874, 6.498], [8.949, 10.359, 5.582], [4.272, 6.838, 14.423], [7.37, 8.236, 5.456], [9.469, 9.236, 13.245], [3.783, 0.12, 7.151], [2.943, 4.457, 9.883], [3.461, 9.398, 6.12], [10.388, 3.568, 16.7], [7.291, 8.768, 8.662], [8.755, 1.414, 7.648], [4.261, 4.14, 15.276], [10.267, 5.408, 14.6], [8.0, 3.943, 10.191], [6.399, 5.927, 15.351], [5.421, 8.384, 11.213], [2.096, 7.242, 5.251], [6.136, 8.044, 7.772], [7.091, 1.838, 5.518], [2.211, 3.686, 11.038], [9.135, 4.276, 6.867], [0.604, 6.722, 5.738], [6.324, 7.329, 6.309], [3.176, 3.6, 8.503], [0.632, 4.79, 15.943], [9.228, 0.227, 13.959], [7.563, 2.376, 9.805], [7.843, 4.937, 8.886], [9.776, 2.42, 5.373], [6.712, 8.349, 10.199], [1.648, 8.327, 9.167], [1.421, 3.504, 6.538], [3.222, 7.095, 7.574], [9.456, 3.931, 10.802], [3.409, 7.758, 6.096], [8.639, 8.682, 7.703], [5.506, 5.274, 11.569], [4.869, 7.239, 5.587], [3.873, 8.655, 10.718], [10.0, 7.893, 5.473], [8.78, 8.806, 6.055], [1.738, 10.453, 10.438], [7.026, 10.352, 8.91], [6.899, 4.586, 11.208], [5.048, 5.407, 14.552], [5.533, 6.906, 11.873], [0.021, 10.09, 16.255], [5.224, 0.85, 6.927], [3.758, 9.966, 8.612], [9.321, 6.496, 15.445], [4.408, 4.995, 10.424], [0.204, 5.249, 5.118], [0.657, 6.54, 7.356], [2.746, 9.383, 9.74], [5.748, 2.313, 6.406], [9.551, 0.598, 9.955], [10.335, 2.136, 16.01], [8.921, 7.773, 17.817], [7.907, 2.415, 23.877], [2.053, 2.686, 14.003], [7.569, 2.558, 18.164], [2.348, 2.407, 18.827], [5.016, 7.731, 19.714], [3.418, 4.236, 18.498], [5.171, 4.731, 13.068], [2.657, 5.919, 23.87], [10.051, 7.61, 19.702], [10.348, 2.417, 23.82], [1.631, 7.212, 15.931], [7.909, 5.913, 23.872], [2.65, 9.418, 23.874], [10.302, 7.67, 21.863], [9.053, 7.666, 23.449], [3.374, 7.325, 18.739], [6.466, 9.414, 22.349], [1.003, 2.493, 20.305], [9.054, 0.664, 23.452], [0.955, 5.872, 20.07], [7.58, 4.161, 22.06], [5.201, 10.037, 15.035], [3.758, 9.466, 20.017], [3.8, 0.666, 23.45], [5.053, 0.664, 21.865], [7.582, 0.662, 22.064], [10.093, 4.264, 19.789], [5.053, 7.664, 21.863], [3.801, 7.667, 23.447], [3.803, 4.166, 23.451], [8.738, 0.624, 15.9], [6.297, 9.47, 20.121], [8.905, 5.843, 19.558], [1.217, 5.919, 22.344], [7.512, 9.279, 18.274], [3.53, 0.829, 18.294], [6.467, 5.913, 22.348], [7.581, 7.666, 22.062], [5.053, 4.165, 21.866], [10.304, 0.666, 21.864], [5.814, 0.165, 17.809], [10.35, 5.918, 23.817], [10.374, 8.125, 16.256], [0.929, 9.364, 20.261], [6.39, 4.214, 18.169], [2.331, 7.67, 22.055], [2.332, 0.669, 22.058], [3.259, 9.341, 16.802], [6.466, 2.412, 22.35], [10.043, 0.617, 19.728], [1.214, 9.419, 22.344], [1.094, 0.69, 18.49], [4.93, 0.634, 19.772], [10.345, 9.419, 23.819], [1.217, 2.418, 22.346], [2.656, 2.418, 23.875], [9.027, 2.52, 19.682], [7.725, 9.343, 16.13], [5.741, 5.895, 20.238], [6.302, 2.294, 19.939], [5.092, 9.414, 23.817], [9.054, 4.163, 23.447], [5.098, 2.414, 23.823], [5.099, 5.918, 23.823], [7.902, 9.415, 23.882], [2.332, 4.168, 22.06], [3.798, 2.38, 20.21], [5.04, 4.06, 19.685], [10.303, 4.164, 21.861], [2.316, 9.405, 18.618], [0.861, 7.906, 18.16], [8.139, 8.375, 13.304], [0.235, 8.67, 14.149], [1.07, 0.727, 14.36], [10.15, 9.401, 11.776], [6.281, 7.648, 18.117], [7.394, 2.028, 16.288], [3.701, 2.636, 14.511], [7.629, 5.934, 17.298], [3.542, 1.559, 15.932], [9.553, 4.14, 13.988], [2.246, 7.58, 13.946], [6.485, 8.154, 14.565], [2.099, 5.937, 17.754], [8.97, 4.021, 17.427], [0.464, 3.646, 12.258], [8.599, 0.619, 18.1], [4.401, 0.145, 16.63], [4.588, 1.522, 13.394], [0.459, 1.347, 12.216], [8.931, 9.341, 19.83]]}, "structure_after_r2SCAN": {"cell_angstrom": [10.5, 10.5, 29.0], "elements": "Si Si O O O O Si Si O Si Si Si O O Si O O O O O Si Si Si O Si Si O O Si Si O Si O O O O O Si Si O O O O O O O O O O O Si O Si O O O Si O O O Si O O O O O O O O Si Si O O O O O Hf Hf Hf O O O Hf O O O O O Hf O Hf O Hf O O O O Hf O O Hf O Hf Hf Hf O O Hf Hf O Hf O O O O O Hf O O O O O Hf Hf Hf O Hf O Hf O O O O O O Hf O O O O O Hf O Hf O O O Ho O O O Ge Ho O O Ho Ho Ho O Ho O Ge O O O", "tags": "111011101000100000101010100111110001000011100110010010100101111001100101112111111212122221212121122212221112112222121112212121122211112222221121111111111111111111111", "positions_angstrom": [[0.194, -0.01, 10.956], [8.222, 1.01, 9.109], [2.073, 5.78, 9.503], [2.651, 1.291, 7.114], [0.7, 3.036, 17.831], [0.788, 5.355, 13.345], [4.355, 9.994, 13.463], [8.625, 1.405, 6.004], [2.813, 9.48, 13.492], [2.862, 2.906, 7.044], [1.826, 6.92, 8.397], [10.411, 3.842, 5.955], [5.41, 9.168, 12.47], [6.499, 3.457, 7.278], [7.624, 4.631, 7.322], [4.256, 3.054, 6.123], [7.015, 5.874, 6.498], [8.949, 10.359, 5.582], [4.139, 6.401, 14.277], [7.37, 8.236, 5.456], [9.406, 8.734, 12.991], [3.783, 0.12, 7.151], [2.972, 4.453, 9.87], [3.461, 9.398, 6.12], [10.247, 2.944, 16.452], [7.291, 8.768, 8.662], [8.755, 1.414, 7.648], [4.166, 3.715, 15.105], [10.16, 4.834, 14.405], [8.081, 3.9, 10.146], [6.297, 5.485, 15.147], [5.436, 8.18, 11.114], [2.096, 7.242, 5.251], [6.136, 8.044, 7.772], [7.091, 1.838, 5.518], [2.302, 3.661, 11.054], [9.135, 4.276, 6.867], [0.604, 6.722, 5.738], [6.324, 7.329, 6.309], [3.176, 3.6, 8.503], [0.491, 4.213, 15.769], [9.159, -0.312, 13.756], [7.618, 2.336, 9.805], [7.843, 4.937, 8.886], [9.776, 2.42, 5.373], [6.761, 8.256, 10.168], [1.613, 8.33, 9.125], [1.421, 3.504, 6.538], [3.222, 7.095, 7.574], [9.574, 3.868, 10.664], [3.409, 7.758, 6.096], [8.639, 8.682, 7.703], [5.555, 5.1, 11.482], [4.869, 7.239, 5.587], [3.903, 8.445, 10.576], [10.0, 7.893, 5.473], [8.78, 8.806, 6.055], [1.774, 10.337, 10.464], [7.026, 10.352, 8.91], [7.004, 4.503, 11.208], [4.928, 4.985, 14.384], [5.582, 6.727, 11.85], [-0.108, 9.455, 16.038], [5.224, 0.85, 6.927], [3.758, 9.966, 8.612], [9.171, 5.897, 15.196], [4.486, 4.943, 10.3], [0.204, 5.249, 5.118], [0.657, 6.54, 7.356], [2.777, 9.302, 9.708], [5.748, 2.313, 6.406], [9.564, 0.447, 9.879], [10.22, 1.506, 15.769], [8.774, 7.089, 17.576], [7.775, 1.695, 23.61], [1.96, 2.204, 13.964], [7.43, 1.888, 17.93], [2.227, 1.712, 18.556], [4.878, 7.022, 19.442], [3.267, 3.567, 18.258], [5.112, 4.413, 12.88], [2.525, 5.2, 23.604], [9.906, 6.903, 19.446], [10.216, 1.698, 23.553], [1.488, 6.592, 15.696], [7.777, 5.194, 23.605], [2.518, 8.699, 23.607], [10.17, 6.951, 21.596], [8.921, 6.947, 23.183], [3.246, 6.652, 18.418], [6.334, 8.695, 22.082], [0.88, 1.794, 20.036], [8.922, -0.056, 23.185], [0.838, 5.167, 19.795], [7.448, 3.442, 21.793], [5.093, 9.526, 14.884], [3.629, 8.74, 19.766], [3.668, -0.054, 23.183], [4.921, -0.055, 21.598], [7.45, -0.057, 21.797], [9.968, 3.562, 19.523], [4.921, 6.944, 21.596], [3.669, 6.948, 23.18], [3.671, 3.447, 23.184], [8.623, -0.017, 15.676], [6.167, 8.751, 19.874], [8.776, 5.143, 19.319], [1.085, 5.2, 22.077], [7.38, 8.595, 18.037], [3.373, 0.09, 18.103], [6.335, 5.194, 22.082], [7.449, 6.946, 21.795], [4.921, 3.446, 21.6], [10.172, -0.054, 21.597], [5.679, -0.516, 17.598], [10.218, 5.199, 23.55], [10.225, 7.506, 16.015], [0.803, 8.646, 19.997], [6.258, 3.543, 17.914], [2.199, 6.951, 21.788], [2.2, -0.05, 21.791], [3.077, 8.748, 16.502], [6.334, 1.692, 22.083], [9.914, -0.079, 19.463], [1.082, 8.7, 22.078], [0.953, -0.014, 18.238], [4.794, -0.076, 19.531], [10.213, 8.7, 23.552], [1.085, 1.699, 22.08], [2.524, 1.699, 23.608], [8.898, 1.831, 19.437], [7.624, 8.692, 15.874], [5.591, 5.188, 19.977], [6.166, 1.592, 19.688], [4.96, 8.695, 23.55], [8.922, 3.444, 23.18], [4.966, 1.695, 23.556], [4.967, 5.199, 23.556], [7.77, 8.696, 23.615], [2.2, 3.448, 21.793], [3.664, 1.683, 19.944], [4.899, 3.363, 19.411], [10.171, 3.445, 21.594], [2.191, 8.674, 18.356], [0.71, 7.196, 17.911], [8.065, 7.892, 13.014], [0.126, 8.087, 13.893], [0.943, 0.263, 14.176], [10.135, 9.07, 11.565], [6.159, 6.954, 17.878], [7.267, 1.369, 16.062], [3.604, 2.163, 14.46], [7.486, 5.287, 17.029], [3.526, 1.123, 15.918], [9.498, 3.543, 13.793], [2.12, 7.061, 13.77], [6.398, 7.66, 14.27], [1.934, 5.254, 17.506], [8.832, 3.366, 17.189], [0.494, 3.291, 12.109], [8.464, -0.064, 17.87], [4.251, -0.456, 16.437], [4.512, 1.115, 13.336], [0.35, 1.036, 12.174], [8.796, 8.639, 19.59]]}, "notes_on_the_results": {"known_limit": "Where our DFT code holds a lanthanide's 4f shell in the core, it uses pslibrary's PAW files with an added f projector. That projector was set by agreement with VASP, so a repeat in VASP isn't wholly independent. "}, "run_times": ["melt and quench of 2 cells with the learned potential PET-MAD, 64 runs (165 atoms): 2,125 to 6,753 s each on 4 vCPUs (AMD EPYC, Intel Xeon).", "r²SCAN relaxation in our DFT code, 128 runs (165 atoms): 125 to 867 s each on 16 vCPUs (AMD EPYC, Intel Xeon).", "HSE06 single point in our DFT code, 4 runs (165 atoms): 452 to 1,089 s each on 16 vCPUs (AMD EPYC, Intel Xeon)."]}